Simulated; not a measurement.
{"formula": "BiInTe", "space_group": "Pnma", "property": "vacancy", "of": {"defect": "Te vacancy", "charge": 0}, "method": {"name": "r²SCAN+rVV10 supercell, relaxed in a fixed cell", "program": "dft", "known_error": "In 25 pure metals the vacancy's energy was 0.3 eV from the measured one on average and up to 1.1 eV off, and five vacancies other than O's in compounds with a gap were 0.2 to 1.1 eV too low; no alloy or metallic compound was checked, and of magnetic compounds only two oxides, whose O vacancies were 0.3 and 0.9 eV too high."}, "notes": ["It is in a supercell of 72 atoms that repeats every 10.8 Å.", "In the compound the chemical potential of Te is at most its element's, and wherever it is lower, the vacancy costs less by as much.", "Only the neutral defect was calculated, though in a crystal with a gap a charged one may cost less.", "The values leave out spin–orbit coupling.", "The remaining notes are on the crystal's structure and ground state.", "The ground state's two gaps alone don't show whether spin–orbit coupling has inverted the bands.", "Without spin–orbit coupling, the gap in r²SCAN+rVV10 of a compound of Pb, Bi or Po can be far wider than the real one, as it is in PbTe and Bi₂Te₃.", "With spin–orbit coupling a gap in r²SCAN+rVV10 is usually too narrow, unless the bands are inverted, so it needn't be nearer the real one than the gap without."], "values": {"formation_energy_with_its_atom_put_in_its_element_eV": 2.24, "the_same_with_no_atom_moved_eV": 2.9, "element_as": "trigonal Te (space group P3_121)", "change_of_net_moment_muB": 0.0}, "structure": {"cell": {"a": 17.417, "b": 4.414, "c": 5.393}, "sites": [["Bi", "4c", 0.0322, 0.25, 0.1655], ["In", "4c", 0.1699, 0.25, 0.8651], ["Te", "4c", 0.3261, 0.25, 0.0216]], "relaxed_in": "r²SCAN+rVV10", "starting_structure": "a calculated one from the Open Quantum Materials Database"}, "ground_state": {"method": "r²SCAN+rVV10", "program": "dft", "energy_above_hull_meV_per_atom": 0, "magnetic_order": "none"}, "notes_on_the_results": {"notes": ["Relaxing moves the nearest atoms: 3 In by 0.54 Å inwards on average. The distances that shorten by 0.4 Å or more, to under 3.6 Å, are 2 In–In from 4.46 to 3.41 Å.", "The crystal's gap in r²SCAN+rVV10 is 0.76 eV, and the vacancy leaves no level deep in it, and no free electrons or holes. Its empty levels lie down to about 0.2 eV under the conduction band, and its filled levels lie in the valence band or near it, so any electrons that it frees lie that low, which doesn't rule out a deep donor.", "A learned potential (PET-OMat) gave DFT its first guess, and found no other low minimum by pushing the atoms around this vacancy. From the undistorted crystal, DFT reached the same energy."]}, "run_times": {"this_property": ["The learned potential PET-OMat, relaxations of a supercell with a vacancy (71 atoms, 1 defect position): 36 s on 16 vCPUs (Intel Xeon).", "r²SCAN+rVV10 relaxation in a fixed cell, 2 runs (8 k-points, 5 steps): 62 s (71 atoms) and 92 s (72 atoms) on 16 vCPUs.", "r²SCAN+rVV10 relaxation in a fixed cell (71 atoms, 8 k-points, 10 steps): 8 s on one H100 GPU.", "r²SCAN+rVV10 single point, 5 runs (71 atoms): from 35 s (8 k-points) to 98 s (8 k-points, spin-polarised) on 16 vCPUs, summing to 5.8 min.", "r²SCAN+rVV10 single point (71 atoms, 8 k-points, spin-polarised): 5 s on one H100 GPU.", "r²SCAN+rVV10 single point (12 atoms, 144 k-points): 9 s on 16 vCPUs (AMD EPYC).", "r²SCAN+rVV10 single point (12 atoms, 48 k-points): 14 s on 4 vCPUs (AMD EPYC 9R45).", "Together these used 2.5 vCPU-hours and 13 s of an H100.", "Its runs, timed or not, include those on the perfect crystal, but not any shared ones behind its element's energy."]}}